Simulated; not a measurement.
{"formula": "Ru5Pt", "space_group": "P-62m", "property": "Bader charges", "method": {"name": "r²SCAN, with Bader's analysis of the density", "program": "our DFT code", "known_error": "In our tests on over 100 crystals, our DFT code's and VASP's mean charges of an element differed by 0.01 e in the median, and by about 0.3 e at most, in perchlorates, where our DFT code's match a calculation with all the electrons."}, "notes": ["A Bader charge is not an oxidation state: in a salt it's usually smaller, and in an alloy it also counts how the atoms share the space.", "Our own script averages the atoms' charges, and gives any maximum of the density on a bond between two like atoms of a non-metal or metalloid to those atoms.", "Electrons between the atoms, as in an electride, count as an atom's unless the density has a maximum there.", "The values leave out spin–orbit coupling."], "values": {"mean_charges_e": {"Ru": 0.11, "Pt": -0.54}, "mean_basin_volumes_Å3": {"Ru": 13.4, "Pt": 15.7}}, "structure": {"cell": {"a": 4.705, "c": 4.307}, "sites": [["Ru", "2c", "1/3", "2/3", 0], ["Ru", "3g", 0.3401, 0, 0.5], ["Pt", "1a", 0, 0, 0]], "relaxed_in": "r²SCAN", "starting_structure": "a calculated one from the Alexandria database"}, "ground_state": {"method": "r²SCAN", "program": "our DFT code", "energy_above_hull_meV_per_atom": 19, "magnetic_order": "none"}, "run_times": {"this_property": ["Our DFT code, r²SCAN single point with Bader charges (6 atoms, 1,452 k-points): 35 s on 4 vCPUs (AMD EPYC)."]}}